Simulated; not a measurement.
{"material": "amorphous SiO₂/largely crystalline HfO₂ with an oxide layer of 75% Ca and 25% Sc", "family": "dipole layers between amorphous silica and largely crystalline hafnia", "design": {"dopant": "Ca", "codopant": "Sc", "share": 25}, "added_cations_1e14_per_cm2": {"Ca": 5.44, "Sc": 1.81}, "method": "Learned potentials made this structure. NEP89 quenched the two films, and PET-MAD relaxed them, and then, with every mass set to 25 u, melted the middle of the stack at 5000 K, held it at 3200 K for 4.5 ps, cooled it to 1400 K in 9 ps and then to 100 K, and relaxed it. r²SCAN at 500 eV (PAW, Γ point, dipole correction) then relaxed it for up to 12 steps, towards 0.12 eV/Å. Atoms tagged 0 stayed where the potentials put them, and those tagged 2 moved as one body. The undoped stacks' and crystalline oxides' values were calculated beforehand in the DFT code, with the same PAW files. A threshold shift is the vacuum step of a blank, which is the same stack with a layer of HfO₂, less this stack's.", "check_against_measurements": "This method missed its check: for six elements, differences between mean shifts were 0.32 V off, where 0.25 was allowed and predicting no change gives 0.44. That supports a large change's direction, and not its size. The other quantities are unchecked. No measured shift was compared for Ca. Measured with Sc alone, in other stacks: −0.05 V for a whole film of its oxide, with fixed charge taken out (Adachi et al., ECS Transactions 11(4), 157, 2007).", "limits": "There is no silicon channel, gate metal or fixed charge, and the layer was put at the interface by hand. The potentials have no explicit long-range electrostatics. PET-MAD's energies favour large dipoles more than r²SCAN's do, so it probably exaggerates differences between layers. The slab's free faces can set its gap. The melt's height is fixed by an assumed volume for each oxide, which the added thickness mostly repeats.", "note": "This is one small glass. Its step scatters from glass to glass by 0.6 to 1.2 V, depending on the layer, so only the mean of many is a prediction. A state's shares are as the DFT code divides it among the atoms, and another division would give other shares.", "zero_of_the_shifts": "The blank only adds HfO₂ to HfO₂, which should shift nothing, yet its vacuum step lies 0.26 ± 0.05 V from that of the stack with no layer, for an unknown cause. So the zero of these shifts is unsure by about that much, and those from the blank were mostly more negative than the measured ones.", "threshold_shift_of_all_cells_V": {"mean": -0.64, "standard_error": 0.078, "cells": 128, "mean_from_the_stack_with_no_layer": -0.376}, "r2SCAN": {"vacuum_step_hafnia_less_silica_eV": -0.667, "slab_gap_eV": 4.106, "highest_filled_state_shares": {"O": 0.96, "Si": 0.0, "Hf": 0.04, "Ca": 0.0, "Sc": 0.0}, "lowest_empty_state_shares": {"O": 0.5, "Si": 0.03, "Hf": 0.33, "Ca": 0.12, "Sc": 0.02}, "threshold_shift_V": -0.283, "largest_force_left_eV_per_angstrom": 0.044, "dopants": {"Ca": {"effective_coordination_number": 4.94, "oxygen_bond_angstrom": 2.329, "share_of_its_oxygens_on_Si": 0.48, "share_of_its_oxygens_on_Hf": 0.63}, "Sc": {"effective_coordination_number": 4.75, "oxygen_bond_angstrom": 2.064, "share_of_its_oxygens_on_Si": 0.36, "share_of_its_oxygens_on_Hf": 0.64}}, "Si_O_Si_bridges": 43, "oxygens_on_one_Si": 10, "O_O_bonds": 0}, "structure_from_the_learned_potentials": {"cell_angstrom": [10.5, 10.5, 29.0], "elements": "O O O O Si O O Si O O O Si O O Si O O Si O O O O O O O O O O Si O Si O Si O O Si O Si O O O O Si O Si O O Si O O Si Si Si O O Si O O O O O Si Si O Si Si O Si Si Si O O O O O O O O O O Hf Hf Hf Hf Hf O Hf O O Hf Hf O O O O O O O O Hf O O O Hf Hf O Hf O O Hf Hf O Hf O O Hf O O O O O O Hf O O Hf Hf Hf O O Hf Hf Hf O Hf O O O O O O O O O O Ca Sc O O Ca O O O O Ca O Sc Ca O Ca Ca", "tags": "01000010101100001000110010110110011101110110101010101000111111100011011021212121222121112212122222112212122111122221211112211211211122221111122111111111111111111", "positions_angstrom": [[1.927, 1.31, 7.868], [2.576, 8.144, 10.817], [3.949, 4.829, 6.096], [0.362, 1.265, 5.747], [1.901, 1.433, 6.235], [4.692, 8.739, 5.612], [7.598, 3.682, 13.766], [2.369, 4.428, 6.226], [9.647, 0.786, 11.853], [0.579, 6.617, 7.67], [9.233, 5.522, 14.382], [9.174, 4.006, 13.728], [9.398, 4.539, 7.447], [5.057, 4.369, 8.297], [8.849, 8.543, 6.292], [2.846, 0.21, 5.72], [1.084, 6.516, 12.182], [0.757, 1.27, 8.984], [10.086, 7.746, 5.571], [2.122, 8.178, 6.091], [7.671, 9.65, 12.566], [7.681, 6.489, 12.443], [7.41, 8.107, 5.659], [7.438, 3.297, 8.673], [5.33, 2.64, 10.229], [5.612, 6.641, 6.906], [4.662, 7.723, 9.4], [10.053, 2.973, 14.672], [5.364, 5.053, 6.866], [9.758, 3.859, 12.152], [2.152, 10.287, 14.135], [6.166, 9.104, 7.73], [8.04, 3.655, 7.196], [2.616, 5.181, 13.971], [0.116, 4.992, 9.806], [8.923, 8.167, 9.475], [9.86, 1.13, 8.179], [0.59, 0.099, 11.672], [5.136, 0.991, 12.328], [0.574, 2.532, 10.018], [2.357, 2.89, 5.673], [8.686, 9.636, 10.071], [6.805, 6.541, 11.124], [6.804, 4.389, 6.385], [0.344, 3.839, 10.94], [1.598, 4.3, 7.682], [3.486, 5.835, 11.337], [5.981, 8.136, 6.423], [7.297, 1.174, 10.831], [1.528, 5.65, 5.472], [5.676, 1.157, 10.836], [9.491, 1.085, 6.592], [6.088, 3.854, 9.454], [8.904, 10.156, 6.14], [3.611, 9.394, 7.918], [0.962, 7.053, 6.153], [1.741, 4.011, 11.825], [10.389, 7.661, 10.038], [7.677, 7.239, 9.946], [1.058, 0.101, 10.1], [6.358, 5.081, 10.509], [8.276, 0.02, 11.378], [3.988, 7.287, 10.802], [8.875, 8.168, 7.866], [4.966, 9.235, 8.809], [0.256, 5.11, 8.185], [5.421, 7.43, 11.657], [1.014, 7.809, 11.197], [3.306, 9.262, 6.319], [2.312, 5.452, 12.409], [5.168, 10.395, 9.898], [8.444, 2.309, 6.372], [2.594, 6.593, 23.466], [0.861, 6.225, 18.118], [2.59, 1.344, 23.469], [3.054, 8.024, 19.431], [6.092, 9.033, 23.525], [9.323, 5.159, 19.926], [4.339, 1.383, 21.515], [0.754, 9.338, 18.348], [9.593, 5.222, 21.995], [4.342, 2.637, 23.099], [0.844, 7.885, 23.097], [10.25, 2.643, 16.777], [7.841, 7.886, 23.096], [9.593, 0.371, 19.891], [1.943, 4.409, 18.321], [7.229, 2.589, 18.858], [7.842, 1.386, 21.514], [0.843, 2.635, 23.098], [0.96, 0.855, 19.216], [2.593, 9.034, 23.528], [0.501, 2.897, 18.746], [0.844, 4.107, 21.709], [0.838, 1.385, 21.513], [2.593, 3.785, 23.526], [9.591, 6.59, 23.467], [7.84, 6.636, 21.512], [5.219, 4.991, 13.771], [0.994, 7.638, 19.484], [6.091, 6.592, 23.467], [9.593, 3.781, 23.52], [2.773, 5.357, 19.917], [2.595, 10.472, 22.0], [6.795, 7.793, 16.677], [6.092, 1.344, 23.469], [6.092, 5.222, 21.996], [5.994, 5.102, 19.743], [1.59, 3.643, 16.384], [7.806, 7.751, 19.684], [4.475, 9.54, 19.045], [7.842, 9.359, 21.709], [6.092, 10.472, 21.999], [9.593, 9.03, 23.52], [6.093, 3.784, 23.524], [7.868, 0.685, 18.964], [4.34, 6.634, 21.51], [7.572, 9.258, 18.22], [3.626, 5.517, 17.478], [4.366, 0.388, 17.552], [5.01, 8.087, 17.559], [4.342, 4.107, 21.709], [4.342, 7.884, 23.097], [9.132, 0.961, 17.234], [6.736, 7.942, 14.702], [7.843, 2.637, 23.097], [7.891, 4.518, 18.86], [3.228, 1.761, 16.777], [4.342, 9.357, 21.71], [2.71, 0.129, 19.861], [4.213, 5.094, 15.527], [4.417, 6.499, 19.211], [9.594, 10.472, 21.997], [0.846, 9.358, 21.71], [2.593, 5.222, 21.996], [7.842, 4.108, 21.708], [5.999, 0.247, 19.847], [7.78, 6.531, 18.057], [6.054, 5.867, 16.099], [5.782, 7.994, 19.892], [3.262, 2.862, 18.482], [9.593, 1.34, 23.47], [0.841, 6.633, 21.512], [8.983, 4.114, 17.187], [0.413, 9.018, 12.114], [5.442, 9.245, 13.261], [6.958, 5.722, 14.195], [3.258, 9.216, 13.776], [0.798, 9.798, 14.922], [5.609, 2.799, 13.618], [9.051, 8.229, 16.076], [2.787, 1.114, 14.883], [1.613, 0.708, 12.76], [1.297, 1.061, 17.174], [5.061, 2.61, 19.732], [4.366, 3.152, 15.651], [10.277, 9.745, 16.637], [9.799, 6.136, 16.517], [9.658, 8.114, 20.02], [8.922, 8.159, 13.726], [1.718, 2.924, 14.006]]}, "structure_after_r2SCAN": {"cell_angstrom": [10.5, 10.5, 29.0], "elements": "O O O O Si O O Si O O O Si O O Si O O Si O O O O O O O O O O Si O Si O Si O O Si O Si O O O O Si O Si O O Si O O Si Si Si O O Si O O O O O Si Si O Si Si O Si Si Si O O O O O O O O O O Hf Hf Hf Hf Hf O Hf O O Hf Hf O O O O O O O O Hf O O O Hf Hf O Hf O O Hf Hf O Hf O O Hf O O O O O O Hf O O Hf Hf Hf O O Hf Hf Hf O Hf O O O O O O O O O O Ca Sc O O Ca O O O O Ca O Sc Ca O Ca Ca", "tags": "01000010101100001000110010110110011101110110101010101000111111100011011021212121222121112212122222112212122111122221211112211211211122221111122111111111111111111", "positions_angstrom": [[1.927, 1.31, 7.868], [2.577, 8.075, 10.709], [3.949, 4.829, 6.096], [0.362, 1.265, 5.747], [1.901, 1.433, 6.235], [4.692, 8.739, 5.612], [7.852, 3.45, 13.801], [2.369, 4.428, 6.226], [9.739, 0.759, 11.839], [0.579, 6.617, 7.67], [9.436, 5.355, 14.229], [9.404, 3.823, 13.642], [9.398, 4.539, 7.447], [5.057, 4.369, 8.297], [8.849, 8.543, 6.292], [2.846, 0.21, 5.72], [1.154, 6.469, 12.165], [0.757, 1.27, 8.984], [10.086, 7.746, 5.571], [2.122, 8.178, 6.091], [7.782, 9.615, 12.553], [7.792, 6.398, 12.332], [7.41, 8.107, 5.659], [7.438, 3.297, 8.673], [5.359, 2.603, 10.217], [5.612, 6.641, 6.906], [4.702, 7.729, 9.4], [10.399, 2.803, 14.454], [5.364, 5.053, 6.866], [9.782, 3.763, 12.026], [2.385, 10.086, 13.9], [6.166, 9.104, 7.73], [8.04, 3.655, 7.196], [2.817, 5.106, 13.884], [0.159, 4.989, 9.796], [8.925, 8.156, 9.469], [9.86, 1.13, 8.179], [0.657, 0.033, 11.611], [5.201, 0.89, 12.305], [0.645, 2.525, 9.984], [2.357, 2.89, 5.673], [8.733, 9.634, 10.055], [6.835, 6.503, 11.077], [6.804, 4.389, 6.385], [0.41, 3.818, 10.895], [1.598, 4.3, 7.682], [3.539, 5.807, 11.272], [5.981, 8.136, 6.423], [7.352, 1.164, 10.852], [1.528, 5.65, 5.472], [5.727, 1.128, 10.823], [9.491, 1.085, 6.592], [6.084, 3.834, 9.445], [8.904, 10.156, 6.14], [3.611, 9.394, 7.918], [0.962, 7.053, 6.153], [1.802, 3.983, 11.78], [10.365, 7.592, 10.035], [7.651, 7.254, 9.896], [1.067, 0.059, 10.033], [6.37, 5.061, 10.471], [8.355, 0.012, 11.372], [4.022, 7.278, 10.79], [8.875, 8.168, 7.866], [4.966, 9.235, 8.809], [0.256, 5.11, 8.185], [5.472, 7.377, 11.641], [1.04, 7.738, 11.146], [3.306, 9.262, 6.319], [2.397, 5.411, 12.361], [5.206, 10.399, 9.869], [8.444, 2.309, 6.372], [2.939, 6.289, 23.192], [1.185, 5.964, 17.866], [2.935, 1.04, 23.194], [3.378, 7.747, 19.218], [6.437, 8.729, 23.25], [9.679, 4.852, 19.65], [4.684, 1.08, 21.24], [1.091, 9.064, 18.114], [9.937, 4.918, 21.72], [4.687, 2.333, 22.824], [1.188, 7.582, 22.822], [10.547, 2.384, 16.548], [8.186, 7.582, 22.822], [9.927, 0.092, 19.624], [2.217, 4.133, 18.104], [7.547, 2.32, 18.585], [8.186, 1.082, 21.239], [1.187, 2.332, 22.823], [1.291, 0.579, 18.978], [2.938, 8.73, 23.254], [0.779, 2.622, 18.505], [1.188, 3.803, 21.434], [1.183, 1.081, 21.238], [2.937, 3.481, 23.252], [9.936, 6.286, 23.192], [8.184, 6.332, 21.237], [5.46, 4.699, 13.604], [1.334, 7.361, 19.241], [6.435, 6.289, 23.192], [9.937, 3.478, 23.245], [3.093, 5.067, 19.667], [2.939, 10.168, 21.725], [7.072, 7.562, 16.5], [6.437, 1.04, 23.194], [6.437, 4.918, 21.721], [6.324, 4.82, 19.48], [1.901, 3.368, 16.166], [8.142, 7.494, 19.454], [4.792, 9.273, 18.809], [8.187, 9.055, 21.434], [6.437, 10.169, 21.724], [9.938, 8.726, 23.245], [6.438, 3.48, 23.249], [8.194, 0.433, 18.728], [4.685, 6.33, 21.235], [7.892, 9.001, 17.992], [3.906, 5.248, 17.279], [4.725, 0.142, 17.303], [5.27, 7.842, 17.33], [4.687, 3.803, 21.435], [4.686, 7.58, 22.822], [9.417, 0.705, 16.976], [6.933, 7.764, 14.557], [8.187, 2.333, 22.823], [8.214, 4.248, 18.61], [3.516, 1.48, 16.574], [4.687, 9.053, 21.435], [3.05, -0.146, 19.592], [4.451, 4.881, 15.347], [4.734, 6.22, 18.982], [9.938, 10.168, 21.722], [1.191, 9.054, 21.436], [2.937, 4.918, 21.722], [8.186, 3.805, 21.433], [6.334, -0.029, 19.587], [8.108, 6.266, 17.827], [6.302, 5.636, 15.919], [6.111, 7.722, 19.632], [3.517, 2.56, 18.285], [9.937, 1.036, 23.195], [1.186, 6.329, 21.238], [9.293, 3.86, 16.932], [0.45, 8.96, 12.046], [5.612, 9.141, 13.226], [7.178, 5.49, 14.05], [3.399, 8.969, 13.422], [1.061, 9.598, 14.71], [5.918, 2.501, 13.669], [9.327, 8.003, 15.866], [3.136, 0.835, 14.663], [1.783, 0.591, 12.619], [1.589, 0.792, 16.931], [5.369, 2.308, 19.459], [4.595, 2.933, 15.5], [10.571, 9.498, 16.428], [10.08, 5.929, 16.326], [9.997, 7.83, 19.782], [9.071, 7.998, 13.577], [2.093, 2.73, 13.838]]}, "run_times": ["melt and quench of 2 cells with the learned potential PET-MAD, 64 runs (161 atoms): 2,062 to 7,058 s each on 4 vCPUs (AMD EPYC, Intel Xeon).", "r²SCAN relaxation, 128 runs (161 atoms): 92 to 856 s each on 16 vCPUs (AMD EPYC, Intel Xeon).", "HSE06 single point, 4 runs (161 atoms): 427 to 442 s each on 16 vCPUs (AMD EPYC)."]}